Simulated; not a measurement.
{"formula": "LaRh2Ga2", "space_group": "P4/nmm", "property": "phonon-limited electrical resistivity", "method": {"name": "Harmonic phonons and their coupling to the electrons by linear response in r²SCAN, without spin–orbit coupling, and then the Boltzmann equation, whose result our own script scales to the converged plasma energy", "program": "dft", "known_error": "In our tests it gave 0.35 to 1.6 times the measured resistivities of 37 compounds, and typically 0.85 times."}, "notes": ["The mesh of phonons stands for a supercell 12 Å wide. The electrons' smearing of 0.4 eV, with which the phonons were calculated, can hide a weak charge-density wave. For the sums over the Fermi surface, the phonons and their coupling were interpolated onto a much denser mesh.", "The resistivity that is given without an axis is the inverse of the conductivity's mean over directions, the mean free path is a mean too, and the plasma energy a root mean square.", "In our tests on 20 superconductors, λ in r²SCAN was typically 1.5 times the value inferred from experiment."], "caution": "Some of these results are doubtful; see the notes after them.", "structure": {"origin_choice": 2, "cell": {"a": 4.334, "c": 10.019}, "sites": [["La", "2c", 0.25, 0.25, 0.2392], ["Rh", "2a", 0.75, 0.25, 0], ["Rh", "2c", 0.25, 0.25, 0.6266], ["Ga", "2b", 0.75, 0.25, 0.5], ["Ga", "2c", 0.25, 0.25, 0.8776]], "relaxed_in": "r²SCAN", "starting_structure": "a calculated one from the Open Quantum Materials Database"}, "values": {"resistivity_300K_microohm_cm": 70, "resistivity_by_axis_300K_microohm_cm": {"a": 56, "c": 140}, "resistivity_rise_300K_percent_per_K": 0.34, "resistivity_77K_microohm_cm": 16, "resistivity_of_8nm_wire_along_best_of_three_axes_300K_microohm_cm": 68, "current_weighted_mean_free_path_300K_nm": 2.7, "drude_lifetime_300K_fs": 4.8, "electronic_thermal_conductivity_by_wiedemann_franz_300K_W_per_m_K": 10, "plasma_energy_eV": 3.8, "plasma_energy_by_axis_eV": {"a": 4.3, "c": 2.7}, "root_mean_square_fermi_speed_1e6_m_per_s": 0.48, "states_of_both_spins_at_fermi_level_per_eV_per_atom": 0.46, "electron_phonon_coupling_lambda": 0.9, "transport_electron_phonon_coupling": 0.93, "phonon_energy_below_which_half_of_the_transport_coupling_lies_meV": 5.4, "phonon_energy_below_which_half_of_the_resistivity_at_77K_lies_meV": 5.0}, "measured": ["Measured: electron–phonon coupling constant 0.641 (polycrystal, by McMillan's formula, McMillan formula)."], "ground_state": {"method": "r²SCAN", "program": "dft", "energy_above_hull_meV_per_atom": 12, "magnetic_order": "none"}, "notes_on_the_results": {"notes": ["In μΩ cm, the resistivity is 1207 times the transport coupling, λ_tr, over the square of the plasma energy in eV, times 0.99 for how fully 300 K excites the phonons, and times 0.91 for the rest: the current favours the states that scatter least, and the bands change within kT of the Fermi level. The rise with temperature and the value at 77 K are by Ziman's formula, which at 77 K lay 10 to 80% above the full Boltzmann equation in our tests.", "The mean free path is so short that a real crystal's resistivity would begin to saturate, below the value given. The wire is a square one along a, the best of three directions at right angles, whose walls scatter every electron diffusely. Wires in other directions may differ: in our two tests on cubic metals, they gave up to 7% more in NiAl, and about twice as much in ReO₃.", "The mean free path isn't scaled to the converged plasma energy, and its convergence with the mesh for the Fermi surface wasn't checked. With an eighth of the points on the mesh for the Fermi surface, the resistivity comes out within 1%, and the wire's differs by 1%. The full mesh's density of states is within 3% of the converged one. The phonons' own mesh wasn't refined. At q = (0, 0, 0.5), q = (0.5, 0, 0.5) and q = (0.5, 0.5, 0.5) in the reciprocal axes of the cell that is given, where a distortion would double the primitive cell, the phonons are merely interpolated, so an instability there could be missed.", "The remaining notes are on the crystal's structure and ground state.", "The crystal lies 12 meV per atom above another structure of this formula, one from OQMD in space group I4/mmm."]}, "run_times": {"this_property": ["r²SCAN single point, 2 runs (10 atoms): 9 s (64 k-points) and 20 s (486 k-points) on 4 vCPUs (AMD EPYC).", "r²SCAN relaxation (10 atoms, 196 k-points, 3 steps): 19 s on 4 vCPUs (AMD EPYC).", "r²SCAN DFPT electron–phonon coupling with its ground state, Boltzmann resistivity and Eliashberg equations (10 atoms, 216 k-points, 8-point q-mesh, 4,096-point fine k- and q-mesh): 29 min on 60 vCPUs (Intel Xeon).", "Together these used 29 vCPU-hours."]}}